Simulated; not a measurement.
{"series": "CH3CH2OH* + Br* → CH3CH2O* + HBr* on Mo(110)", "what_changes": "the layer that covers the face", "about": "These values are gathered from the members' own records, and the series may have further members that aren't given here. A pair of members is compared in the methods that have both. The methods disagree on it if two put it in opposite orders, each by more than any stated margin, and it's otherwise too close to tell if one is within that margin. Signs are counted likewise. A percentage is null where the mean size is within the margin. Agreement between methods doesn't show that they're right.", "quantities": [{"quantity": "the top above the reactants, in eV", "methods_and_checks": ["Plane-wave PAW DFT. rev-vdW-DF2 made the structures and vibrations, from starts that learned potentials proposed, and r²SCAN+rVV10, optB88-vdW and RPBE are single points on those structures. optB88-vdW is close kin to rev-vdW-DF2, so their agreement shows little. RPBE has no dispersion, so it binds large fragments too weakly, to the slab and to each other. A star marks what is adsorbed. Energies are electronic, with no zero-point energy unless they say so. PET-MAD ran with D3 dispersion. A covered cell keeps its whole layer, and no barrier to getting through that is counted. Against 15 barriers of small molecules on Ru, Rh, Ir and NiAl, derived from measurements (three are those of functionals that match molecular beams, one of them RPBE), the mean absolute error was 0.41 eV (46% of the mean size) in rev-vdW-DF2, 0.50 (55%) in r²SCAN+rVV10, 0.35 (39%) in optB88-vdW and 0.16 (18%) in RPBE. On average rev-vdW-DF2 put the 7 from the gas 0.56 eV (77%) too low, the 5 splittings on the surface 0.29 eV (31%) too low and the 3 recombinations 0.28 eV (22%) too high. In rev-vdW-DF2, 29 differences between them of over 0.2 eV (0.87 on average) were 58% off, and 86% had the right sign. So rev-vdW-DF2 missed our pass mark (0.2 eV and 25%, with differences under 50% off and 85% right in sign). RPBE met it. Trends between faces are barely tested. No measured case had a halogen, a precursor or a large ligand, or was on Mo or a silicide. That check is of clean faces. Among spectators only two values were checked, water's binding among O on Ru and CO's barrier to burning among O on Rh (with 0.44 of a layer, against the measured 0.5), and the mean absolute error was 0.18 eV (20% of the mean size) in rev-vdW-DF2, 0.33 (37%) in r²SCAN+rVV10, 0.18 (21%) in optB88-vdW and 0.27 (30%) in RPBE. These are too few for a pass."], "members": [{"member": "none", "rev-vdW-DF2": 1.29, "r²SCAN+rVV10": 1.42, "optB88-vdW": 1.27, "RPBE": 1.45}, {"member": "Br*, 6 in the cell, or 5.3 a nm²", "note": "Its own record lists doubts. ", "rev-vdW-DF2": 1.12, "r²SCAN+rVV10": 1.21, "optB88-vdW": 1.08, "RPBE": 1.47}], "agreement": {"margin": 0.05, "all methods but RPBE": {"on_each_member's_sign": {"agree": 2, "disagree": 0}, "on_each_pair's_order": {"agree": 1, "disagree": 0}}, "all methods": {"on_each_member's_sign": {"agree": 2, "disagree": 0}, "on_each_pair's_order": {"agree": 0, "disagree": 0, "too_close_to_tell": 1}}, "r²SCAN+rVV10 against rev-vdW-DF2": {"on_each_member's_sign": {"agree": 2, "disagree": 0}, "on_each_pair's_order": {"agree": 1, "disagree": 0}, "mean_difference": 0.11, "mean_absolute_difference_as_percent_of_the_mean_size": 9.1, "mean_absolute_difference_in_changes_between_members_as_percent_of_their_mean_size": 23.5}, "optB88-vdW against rev-vdW-DF2": {"on_each_member's_sign": {"agree": 2, "disagree": 0}, "on_each_pair's_order": {"agree": 1, "disagree": 0}, "mean_difference": -0.03, "mean_absolute_difference_as_percent_of_the_mean_size": 2.5, "mean_absolute_difference_in_changes_between_members_as_percent_of_their_mean_size": 11.8}, "RPBE against rev-vdW-DF2": {"on_each_member's_sign": {"agree": 2, "disagree": 0}, "on_each_pair's_order": {"agree": 0, "disagree": 0, "too_close_to_tell": 1}, "mean_difference": 0.255, "mean_absolute_difference_as_percent_of_the_mean_size": 21.2, "mean_absolute_difference_in_changes_between_members_as_percent_of_their_mean_size": 111.8}}}]}